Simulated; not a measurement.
{"formula": "Mg2Cu", "space_group": "Fddd", "property": "Seebeck coefficient against doping and temperature", "of": {"carriers": "electrons"}, "method": {"name": "Boltzmann equation at a constant relaxation time, on r²SCAN's bands with spin–orbit coupling", "program": "The DFT code and BoltzTraP2 26.3.1", "known_error": "In our tests on six undoped semimetals at 300 K, it had the wrong sign in four, and missed the measured coefficients by 9 to 177 μV/K. In later tests with the DFT code on ScAs and WSi₂, whose bands overlap by over 1 eV, it had the right signs, and missed their small coefficients by up to 7 μV/K. Our only test on a doped crystal whose bands overlap by over 0.1 eV in r²SCAN was Cu₃SbSe₄, which is really a semiconductor, and there it missed measured coefficients by up to 340 μV/K."}, "notes": ["Each mass is that of one parabolic band with as many electrons and the same conductivity or Seebeck coefficient. Those are of the electrons alone, and count the undoped crystal's own among them.", "The values without an axis are for grains of all orientations side by side.", "While one sign of carrier conducts, the coefficient depends on how the relaxation time changes with energy, and not on its length. The second set of values has scattering in proportion to the density of states, which in doped crystals missed measurements by more, nearly always falling short, and sometimes had the wrong sign. Among undoped semimetals it had the measured sign in CoSi, NbP, NbAs, TaAs and ScAs, but on r²SCAN's bands not in Fe₂VAl.", "Doping only moves the Fermi level in the static crystal's bands, which is crude at 10²¹ per cm³. Phonon drag and polarons are left out, and whether the crystal can be so doped or so heated isn't calculated."], "caution": "Some of these results are doubtful; see the notes after them.", "values": {"seebeck_coefficient_microvolt_per_K": null}, "structure": {"origin_choice": 2, "cell": {"a": 5.221, "b": 8.96, "c": 18.2}, "sites": [["Mg", "16f", 0.125, 0.2909, 0.125], ["Mg", "16g", 0.125, 0.125, 0.5413], ["Cu", "16g", 0.125, 0.125, 0.2515]], "relaxed_in": "r²SCAN", "starting_structure": "a measured one from the Crystallography Open Database"}, "ground_state": {"method": "r²SCAN", "program": "dft", "energy_above_hull_meV_per_atom": 0, "magnetic_order": "none"}, "notes_on_the_results": {"notes": ["The interpolation misses further points by about 40 meV and puts a band edge 71 meV beyond every calculated level, which is more than our check allows. So the figures are only a guide, and aren't counted as this crystal's values.", "The undoped crystal's own electrons and holes change the coefficient by 10 μV/K or more up to 10²¹ per cm³ at 300 K, up to 10²¹ at 600 K and up to 10²¹ at 900 K, and the second set's often at heavier doping and lower temperature too. Those values hang on the overlap, and on giving electrons and holes the same relaxation time. r²SCAN can close a real gap.", "The bands have an overlap of 1.60 eV, against an overlap of 1.48 eV without spin–orbit coupling. A narrow gap or an overlap can change much with the method, and these results with it.", "Within 0.3 eV of their bottom, the conduction bands have minima at a point near k = (0.17, 1, 1) (2 valleys). Here k is in the reciprocal axes of the conventional cell. Valleys with a barrier of under 15 meV between them count as one.", "BoltzTraP2 interpolated the bands from 764 k-points that symmetry leaves distinct, and misses further points in and around the overlap by about 40 meV.", "If the real crystal has a gap, even HSE06 may leave it too narrow or closed, since the structure was relaxed without one, which can move the bonds that set it.", "The undoped values hang on the overlap, and the coefficient above all on the assumption that electrons and holes have the same relaxation time. At 300 and 600 K the two sets disagree even in its sign, so the bands alone don't settle it.", "The highest power factor is sought among the dopings of 10¹⁷ to 10²¹ per cm³ that give the coefficient the carriers' own sign, and leave the Fermi level within 0.5 eV of the overlap. At 300, 600 and 900 K it is still rising at one of those limits. At 300, 600 and 900 K its coefficient is under 100 μV/K in size, so the carriers' own conduction of heat would leave a poor thermoelectric."]}, "run_times": {"this_property": ["r²SCAN+SOC single point with band energies, 6 runs (12 atoms, 256 k-points): from 30 s (bands at 40 k-points) to 61 s (bands at 239 k-points) on 16 vCPUs (AMD EPYC), summing to 4.5 min.", "BoltzTraP2, band interpolation and Boltzmann transport (12 atoms, 13 bands, 764 irreducible k-points): 19 s on 4 vCPUs (AMD EPYC).", "BoltzTraP2, band interpolation and search for valleys (12 atoms, 13 bands, 764 irreducible k-points): 14 s on 4 vCPUs (AMD EPYC).", "Together these used 74 vCPU-minutes."]}}